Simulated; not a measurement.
{"formula": "TiAuZn6", "space_group": "P4/mmm", "property": "orbital make-up of the electronic states", "method": {"name": "r²SCAN, with Löwdin's projections of the states", "program": "our DFT code", "known_error": "In our tests on 61 crystals, our DFT code and VASP agreed within 0.05 eV on a centre and 1 point on a share nine times in ten, but another choice of orbitals often changes a share by 10 to 60% of itself, and typically moves a centre by 0.1 eV, or by 0.3 for an early metal's d and 0.7 for a metal's p."}, "notes": ["Our DFT code projects the states on free atoms' orbitals, made orthogonal by Löwdin's method, and our own script averages over energy, so counts and shares are approximate.", "A shell's centre is the mean energy of the middle 80% of its filled states, over all its element's atoms, and its marks are the means around their 10% and 90% points. Its count includes its share of the bonds, so a formally empty shell has one too.", "In our tests against measurement (in arXiv:1505.05245 and arXiv:2007.11150), r²SCAN put the d states of Zn and Cd 1.6 to 3.2 eV too high.", "Energies are from the Fermi level, and states are counted down to −12 eV, or −17 for Ti 3d and Zn 3d. A shell may have gaps between its marks, so its centre is a mean and needn't be a level. Weight in a distant band can pull a mark far out, and the centre too.", "Densities of states are of both spins, and are converged to about 5%, except beside narrow peaks and in dips. Those at the Fermi level are averaged over about 0.1 eV, so beside a steep edge they take in its tail.", "These states are calculated without spin–orbit coupling, which would split Au 5d."], "caution": "Some of these results are doubtful; see the notes after them.", "values": {"filled_shells": {"Ti 3d": {"electrons_per_atom": 3.6, "centre_eV": -1.56, "lower_mark_eV": -5.1, "upper_mark_eV": -0.3}, "Au 5d": {"electrons_per_atom": 9.8, "centre_eV": -5.66, "lower_mark_eV": -7.8, "upper_mark_eV": -4.3}, "Zn 3d": {"electrons_per_atom": 10.0, "centre_eV": -7.88, "lower_mark_eV": -8.5, "upper_mark_eV": -7.2}}, "states_at_the_fermi_level_per_eV_per_atom": 0.32, "mean_states_per_eV_per_atom_in_ranges_from_the_fermi_level": {"−1.5 to 0 eV": 0.35, "−0.3 to 0 eV": 0.32, "0 to 0.3 eV": 0.28, "0 to 1.5 eV": 0.46}, "shares_at_the_fermi_level_percent": {"Ti 3d": 56, "Au 5d": 2, "Zn 3d": 2, "the rest": 40}, "states_at_the_fermi_level_per_eV_per_atom_of_its_element": {"Ti 3d": 1.43, "Au 5d": 0.061, "Zn 3d": 0.009}}, "structure": {"cell": {"a": 4.077, "c": 7.065}, "sites": [["Ti", "1a", 0, 0, 0], ["Au", "1b", 0, 0, 0.5], ["Zn", "1c", 0.5, 0.5, 0], ["Zn", "1d", 0.5, 0.5, 0.5], ["Zn", "4i", 0, 0.5, 0.2497]], "relaxed_in": "r²SCAN", "starting_structure": "a calculated one from the Alexandria database"}, "ground_state": {"method": "r²SCAN", "program": "our DFT code", "energy_above_hull_meV_per_atom": 27, "magnetic_order": "none"}, "notes_on_the_results": {"notes": ["Within 1.5 eV of the Fermi level the density of states, per eV and atom and averaged over about 0.1 eV, is highest (0.96) at the upper end of that range. Within 1.5 eV of the Fermi level it is lowest (0.27) at −0.50 eV.", "The rest of the states lies in shells that aren't named, such as most elements' outer s, or in no orbital, as between the atoms. At the Fermi level it is so large that the named shells are a poor description. Most metals' empty p shells aren't projected on, so their neighbours' counts and shares take in part of that weight."]}, "run_times": {"this_property": ["Our DFT code, r²SCAN single point with density of states (8 atoms, 405 k-points, 2,560-point k-mesh for the density of states): 15 s on 16 vCPUs (Intel Xeon)."]}}